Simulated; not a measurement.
{"property": "how strain changes a hop's barrier", "host": "zinc-blende InP", "formula": "InP", "defect": "an interstitial Sb", "symbol": "Sb_i", "method": "Plane-wave PAW DFT, in a supercell of 256 sites with one k-point away from Γ, Gaussian smearing of 0.01 eV and no symmetry, at 0 K and without vibrations, dispersion or spin–orbit coupling. The starts are the lowest form and the highest saddle of the lowest path for long-range travel that a search with elastic bands had found in r²SCAN, without strain and with an older build. r²SCAN relaxed the atoms to 0.005 eV/Å without strain, and to 0.01 at each strain of the series. The saddle, to twice those forces, came from a minimum-mode search that tested its curvature and order once but not its ends, and was mostly followed by relaxations across that mode and our own Newton steps along it. HSE06 and PBEsol each moved the atoms again, without strain. Each method has its own lattice and elastic constants, and its cutoff's middle is 450 eV in r²SCAN, 390 eV in HSE06 and 390 eV in PBEsol. Each relaxed cell was searched for lower electronic states. A strained one starts from the unstrained structure and magnetic order, so another form may come lower under strain. Dipoles come from the stress less the perfect supercell's, averaged over the defect's own symmetry. Charged formation energies have Kumagai and Oba's correction, with r²SCAN's static permittivity and its slope in the strain. Their dipoles take the band edge's own slope, in place of the program's estimated offset. A barrier is a plain difference of energies.", "known_error": "This kind missed its check against measurements. The main methods missed five measured migration volumes, all small, by 93% of their mean size on average. Only one was in a host with a gap, germanium, where r²SCAN has the right sign but over twice the size. No saddle's anisotropy was checked. A migration volume can depend on the supercell's size, mostly in oxides and Ge. In r²SCAN a larger supercell changed 13 of 77 migration volumes by over 10% and 0.5 Å³, with a median of 19% among those. Ten of them were among the 32 in oxides, and two among the five in Ge.", "definitions": "Strain and stress are positive in tension. The conventional cell's a lies along x and its b in the plane of x and y, and tensors are listed as xx, yy, zz, yz, xz and xy. The elastic dipole is minus the formation energy's slope in the strain, with the atoms' chemical potentials fixed. The relaxation volume is that energy's slope in the pressure, where 1 Å³ is 6.24 meV/GPa. It's the crystal's change of volume at a fixed number of sites. An atom's listed neighbours are only its nearest, and may leave out bonds that are over about a tenth longer. A charged defect's values depend on where its electrons go, and have the Fermi level tied to the valence band's top unless they name the conduction band. Where a strain splits either edge, dipoles and slopes take its mean. The barrier is the saddle's energy over the lowest form's, which needn't lie beside it, and leaves out the defect's formation. The migration dipole is the saddle's less the mean over the lowest form's orientations, and a positive migration volume means that pressure raises the barrier. Under biaxial strain the crystal is a film on the named plane with a free face, and under uniaxial stress a bar along the named direction with free sides, both by linear elasticity. Slopes are for the printed orientation under each equivalent plane or direction. The series takes at each sign the one that lowers the energy most, as if the defect could turn, and does so for the form and the saddle separately, so it gives the easiest copy of this hop, which needn't be enough for long-range travel. The barrier's slopes hold only while a strain splits the lowest form's orientations by less than kT.", "notes": ["Another form lay within 0.15 eV of the lowest, and could fall below it under strain.", "This charge needn't be the stable one at a given Fermi level."], "host_crystal": {"space_group": "F-43m", "a_b_c_Å": {"r²SCAN": [5.907, 5.907, 5.907], "HSE06": [5.902, 5.902, 5.902], "PBEsol": [5.878, 5.878, 5.878]}, "volume_per_atom_Å3": {"r²SCAN": 25.76, "HSE06": 25.7, "PBEsol": 25.39}, "bulk_modulus_GPa": {"r²SCAN": 68, "HSE06": 69, "PBEsol": 67}, "elastic_constants_in_r²SCAN_GPa": {"C11": 98, "C12": 53, "C44": 46}, "band_gap_eV": {"r²SCAN": 1.03, "HSE06": 1.36, "PBEsol": 0.57}, "gap_under_pressure_meV_per_GPa": {"r²SCAN": 85.5, "HSE06": 88.5, "PBEsol": 80.2}}, "lowest_form": {"charge": 3, "net_spin_μB": 0, "structure_in_r²SCAN": {"point_group_within_0.04_Å": "-43m", "in_words": "One Sb lies between the sites, with 4 P at 2.62 Å.", "nearest_atoms_Å": ["Sb 0.00 0.00 0.00", "P -1.51 -1.51 1.51", "P 1.51 1.51 1.51", "P -1.51 1.51 -1.51", "P 1.51 -1.51 -1.51"]}, "Bader_charges_and_volumes_in_r²SCAN": "Sb +0.74 e and 22.0 Å³; the perfect host's In +0.98 e and 21.6 Å³; the perfect host's P -0.98 e and 30.0 Å³", "elastic_dipole_eV": {"r²SCAN": [17.6, 17.6, 17.6, 0.0, 0.0, 0.0], "HSE06": [17.5, 17.5, 17.5, 0.0, 0.0, 0.0], "PBEsol": [17.0, 17.0, 17.0, 0.0, 0.0, 0.0]}, "relaxation_volume_Å3": {"r²SCAN": 41.2, "HSE06": 40.5, "PBEsol": 40.8}, "relaxation_volume_with_the_Fermi_level_at_the_conduction_band_Å3": {"r²SCAN": 82.3, "HSE06": 83.1, "PBEsol": 79.3}}, "saddle": {"charge": 3, "net_spin_μB": 0, "structure_in_r²SCAN": {"point_group_within_0.04_Å": "m", "in_words": "One Sb has 2 P at 2.49 Å, and lies 0.99 Å from a site of In, which in the perfect crystal has 4 neighbours at a mean 2.56 Å. One P has 4 In at 2.50 to 2.63 Å, and lies 0.69 Å from a site of P, which in the perfect crystal has 4 neighbours at a mean 2.56 Å. One In lies between the sites, with 2 P at 2.50 Å and 2 P at 2.74 Å. The host's other largest moves are In by 0.39 Å and In by 0.39 Å.", "nearest_atoms_Å": ["P -1.01 -1.01 -0.69", "In 0.71 0.71 -1.26", "Sb 0.30 0.30 1.96", "P 2.40 -0.63 2.91", "P -0.63 2.40 2.91", "P 2.32 2.32 -0.21", "In 0.79 -2.47 -1.89", "In -2.47 0.79 -1.89", "In -2.22 -2.22 1.31", "P -0.63 2.25 -3.10", "P 2.25 -0.63 -3.10"]}, "Bader_charges_and_volumes_in_r²SCAN": "Sb +0.64 e and 29.0 Å³; P -0.95 e and 28.0 Å³; In +0.92 e and 19.6 Å³", "elastic_dipole_eV": {"r²SCAN": [15.6, 15.6, 18.3, 3.9, 3.9, 3.0], "HSE06": [15.3, 15.3, 18.0, 3.9, 3.9, 3.0], "PBEsol": [14.8, 14.8, 16.8, 3.6, 3.6, 2.3]}, "relaxation_volume_Å3": {"r²SCAN": 38.7, "HSE06": 37.6, "PBEsol": 37.1}, "relaxation_volume_with_the_Fermi_level_at_the_conduction_band_Å3": {"r²SCAN": 79.8, "HSE06": 80.1, "PBEsol": 75.7}}, "hop": {"largest_moves_between_its_ends": "Sb by (-0.8, -0.8, 0.5) Å", "barrier_eV": {"r²SCAN": 0.83, "HSE06": 0.91, "PBEsol": 0.91}, "migration_dipole_eV": {"r²SCAN": [-2.0, -2.0, 0.8, 3.9, 3.9, 3.0], "HSE06": [-2.2, -2.2, 0.5, 3.9, 3.9, 3.0], "PBEsol": [-2.2, -2.2, -0.1, 3.6, 3.6, 2.3]}, "migration_volume_Å3": {"r²SCAN": -2.5, "HSE06": -2.9, "PBEsol": -3.6}, "slopes_of_the_barrier": {"meV_per_%_of_biaxial_strain": {"(0 0 1)": {"r²SCAN": 48, "HSE06": 49, "PBEsol": 42}, "(0 1 0), (1 0 0)": {"r²SCAN": -10, "HSE06": -7, "PBEsol": -1}}, "meV_per_%_of_strain_under_uniaxial_stress": {"[1 1 0]": {"r²SCAN": -6, "HSE06": -7, "PBEsol": -2}, "[1 -1 0]": {"r²SCAN": 54, "HSE06": 55, "PBEsol": 44}, "[1 0 -1], [0 1 -1]": {"r²SCAN": 34, "HSE06": 36, "PBEsol": 36}, "[0 1 1], [1 0 1]": {"r²SCAN": -44, "HSE06": -43, "PBEsol": -37}}}, "classical_rates_with_an_assumed_prefactor_of_1e13_per_s": {"at_400_°C": {"log10_of_hops_per_s": {"r²SCAN": 6.8, "HSE06": 6.2, "PBEsol": 6.2}, "factor_at_1_GPa_of_pressure": {"r²SCAN": 1.3, "HSE06": 1.4, "PBEsol": 1.5}, "range_of_the_methods_in_decades": 0.6}}}, "agreement_of_the_methods": "Each of the defect's volumes and slopes has 3 methods. Of the 10 that aren't close to zero, they agree on every sign, and their range is a median 10% of the largest size.", "series_in_r²SCAN": {"hydrostatic_pressure": {"volume_change_%": [-1.5, 0.0, 1.5], "pressure_GPa": [1.06, 0.0, -0.99], "lowest_form": {"mean_distance_from_Sb_to_its_4_nearest_P_Å": [2.608, 2.615, 2.622]}, "saddle": {"mean_distance_from_Sb_to_its_2_nearest_P_Å": [2.486, 2.492, 2.498]}, "barrier_eV": [0.814, 0.832, 0.845]}, "biaxial_strain_on_(0 0 1)_unless_another_is_named": {"strain_%": [-2.0, -1.0, 0.0, 1.0, 2.0], "stress_GPa": [-1.98, -0.96, 0.0, 0.9, 1.75], "volume_change_per_unit_strain": 0.91, "lowest_form": {"mean_distance_from_Sb_to_its_4_nearest_P_Å": [2.607, 2.611, 2.615, 2.619, 2.623]}, "saddle": {"plane": ["(0 0 1)", "(0 0 1)", null, "(0 1 0)", "(0 1 0)"], "mean_distance_from_Sb_to_its_2_nearest_P_Å": [2.464, 2.477, 2.492, 2.489, 2.487]}, "barrier_eV": [0.72, 0.781, 0.832, 0.818, 0.795]}, "uniaxial_stress_along_[1 1 0]_unless_another_is_named": {"strain_%": [-1.0, 0.0, 1.0], "stress_GPa": [-0.94, 0.0, 0.91], "volume_change_per_unit_strain": 0.45, "lowest_form": {"mean_distance_from_Sb_to_its_4_nearest_P_Å": [2.613, 2.615, 2.617]}, "saddle": {"direction": ["[1 -1 0]", null, "[0 1 1]"], "mean_distance_from_Sb_to_its_2_nearest_P_Å": [2.479, 2.492, 2.49]}, "barrier_eV": [0.777, 0.832, 0.788]}}, "run_times": ["r²SCAN relaxation and search for lower states of the perfect supercell, in the DFT code (256 atoms): 167 s on 32 vCPUs (AMD EPYC).", "r²SCAN relaxation and search for lower states, in the DFT code (257 atoms): 353 s on 32 vCPUs (AMD EPYC 9755).", "r²SCAN relaxations and searches for lower states under strain of the perfect supercell, in the DFT code, 6 runs (256 atoms): 262 to 529 s each on 32 vCPUs (AMD EPYC).", "r²SCAN relaxations and searches for lower states under strain, in the DFT code (257 atoms): 2,617 s on 32 vCPUs (AMD EPYC 9755).", "r²SCAN saddle search and search for lower states, in the DFT code (257 atoms): 2,121 s on 32 vCPUs (Intel Xeon 6975P-C).", "r²SCAN saddle searches and searches for lower states under strain, in the DFT code (257 atoms): 5,614 s on 32 vCPUs (AMD EPYC 9755).", "HSE06 relaxation and search for lower states of the perfect supercell, in the DFT code (256 atoms): 72 s on one H200.", "HSE06 relaxation and search for lower states, in the DFT code (257 atoms): 70 s on one H100.", "HSE06 saddle search and search for lower states, in the DFT code (257 atoms): 83 s on one H100.", "PBEsol relaxation and search for lower states of the perfect supercell, in the DFT code (256 atoms): 129 s on 32 vCPUs (AMD EPYC).", "PBEsol relaxation and search for lower states, in the DFT code (257 atoms): 219 s on 32 vCPUs (AMD EPYC 9755).", "PBEsol saddle search and search for lower states, in the DFT code (257 atoms): 399 s on 32 vCPUs (Intel Xeon 6975P-C)."]}